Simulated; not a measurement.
{"formula": "Zr6FeSe2", "space_group": "P-62m", "property": "magnetic ground state among collinear orders", "method": {"name": "r²SCAN", "program": "dft", "known_error": "On metals of V to Ni other than oxides and halides in our tests, it told rightly whether a magnet has a net moment or is an antiferromagnet in 82 of 96, made strong magnets' net moments 14% too large on average, and gave moments to 13 of 22 that have no magnetic order. Its competing phases and elements may have used any of our builds. Put on one zero, their energies agreed within 0.13 meV per atom in nine of ten, but about one magnetic run in fifty ended in another state."}, "notes": ["The moments are spins alone, and a site's is that within a sphere whose radius is about 0.4 of its atom's shortest bond.", "A label such as Zr1 counts that element's sites, in the structure's order.", "The polarisation is averaged over about 0.1 eV.", "Moments that are too large can reverse the polarisation's sign, as they do in iron.", "In our tests r²SCAN made most magnetic metals' net moments too large, a few by over half. A weak moment can be several times too large, and even a large one may not be real."], "caution": "Some of these results are doubtful; see the notes after them.", "values": {"magnetic_order": "ferromagnetic", "kind_of_order_is_decided_in_this_method": true, "net_moment_μB_per_formula_unit": 1.2, "magnetisation_T": 0.08, "site_moments_μB": {"Zr1": 0.04, "Zr2": [-0.07, -0.13], "Fe": 1.63}, "spin_polarisation_at_fermi_level_percent": 0, "list_of_orders_from_another_structure_or_filling": [{"order": "parallel spins", "energy_meV_per_magnetic_atom": 0}, {"order": "spins opposed in none of the Fe–Fe pairs at 3.55 Å and 2/3 at 7.55 Å", "energy_meV_per_magnetic_atom": 11.3}, {"order": "spins opposed in half of the Fe–Fe pairs at 3.55 Å and 2/3 at 7.55 Å", "energy_meV_per_magnetic_atom": 15.2}, {"order": "spins opposed in half of the Fe–Fe pairs at 3.55 Å and none at 7.55 Å", "energy_meV_per_magnetic_atom": 23}, {"order": "spins opposed in all of the Fe–Fe pairs at 3.55 Å and none at 7.55 Å (1.2 μB on Fe)", "energy_meV_per_magnetic_atom": 49}]}, "structure": {"cell": {"a": 7.505, "c": 3.596}, "sites": [["Zr", "3f", 0.4165, 0, 0], ["Zr", "3g", 0.7537, 0, 0.5], ["Fe", "1a", 0, 0, 0], ["Se", "2d", "1/3", "2/3", 0.5]], "relaxed_in": "r²SCAN", "starting_structure": "a calculated one from the Alexandria database"}, "ground_state": {"method": "r²SCAN", "program": "dft", "energy_above_hull_meV_per_atom": 40}, "notes_on_the_results": {"notes": ["By their coarse meshes of k-points, the list's energies can be several meV off.", "The runs in the list of orders had another structure, spin state or filling of the orbitals than the ground state, so their energies don't measure the coupling of its spins.", "Another structure of this formula, one from the Materials Project in space group Pnnm, lies 29 meV per atom below the crystal.", "This is the lowest state found from 11 collinear starts. The list's distances and energies, per Fe, are from rougher runs with fewer k-points, on the structure to which parallel spins first relaxed. With the two compared states relaxed and with the full k-points, the best other state lies 6.0 meV per Fe higher. The list leaves out further states, from +49 up.", "Parallel spins gain 21 meV per Fe by a distortion that changes the crystal's symmetry, to which an opposed order led, and the comparison allows for that.", "A distortion to a lower symmetry shifts atoms by up to 0.04 Å, which is averaged out in the structure that is given."]}}